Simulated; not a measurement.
{"formula": "H2Te", "space_group": "P2_1/m", "property": "Bader charges", "method": {"name": "r²SCAN+rVV10, with Bader's analysis of the density", "program": "our DFT code", "known_error": "In our tests on over 100 crystals, our DFT code's and VASP's mean charges of an element differed by 0.01 e in the median, and by about 0.3 e at most, in perchlorates, where our DFT code's match a calculation with all the electrons."}, "notes": ["A Bader charge is not an oxidation state: in a salt it's usually smaller, and in an alloy it also counts how the atoms share the space.", "Our own script averages the atoms' charges, and gives any maximum of the density on a bond between two like atoms of a non-metal or metalloid to those atoms.", "Electrons between the atoms, as in an electride, count as an atom's unless the density has a maximum there.", "The values leave out spin–orbit coupling."], "structure": {"cell": {"a": 3.11, "b": 5.395, "c": 6.882, "beta": 91.54}, "sites": [["H", "2e", 0.0671, 0.25, 0.1283], ["H", "2e", 0.9132, 0.25, 0.0432], ["Te", "2e", 0.5034, 0.25, 0.5819]], "relaxed_in": "r²SCAN+rVV10", "starting_structure": "a calculated one from the Alexandria database"}, "values": {"mean_charges_e": {"H": -0.01, "Te": 0.02}, "mean_basin_volumes_Å3": {"H": 9.7, "Te": 37.7}}, "ground_state": {"method": "r²SCAN+rVV10", "program": "our DFT code", "energy_above_hull_meV_per_atom": 62, "magnetic_order": "none"}, "run_times": {"this_property": ["Our DFT code, r²SCAN+rVV10 single point with Bader charges (6 atoms, 770 k-points): 4 s on 16 vCPUs (AMD EPYC)."]}}